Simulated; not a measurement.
{"formula": "Zr3O", "space_group": "R-3c", "property": "barrier to an atom's migration", "of": {"atom": "O", "mechanism": "interstitial", "path": "the easiest that leads in all three directions"}, "method": {"name": "r²SCAN in a supercell, on paths from nudged elastic bands in the learned potential PET-MAD", "program": "The DFT code, with UPET 0.3.1 and ASE 3.30 for the paths"}, "notes": ["The barrier is the least energy, above the lowest form of one isolated interstitial, at which the hops that were found join into one network in three directions. The energy to make the interstitial, its binding to other defects, and zero-point motion are left out.", "The supercell has 64 atoms and repeats every 11.3 Å, with the crystal's lattice held. The interstitial is neutral, since the crystal is a metal.", "The potential's own values, the hops' lengths and the size corrections come from structures that the learned potential PET-MAD relaxed and DFT didn't. The potential was trained on r²SCAN.", "Each energy has its own size correction, for the strain between the defect and its periodic copies, which the potential finds in a cell of 256 atoms.", "Fixed settings of the search for hops, unless a run says otherwise: BFGS relaxes the defect's forms to 0.015 eV/Å or for 150 steps, whichever comes first. A band starts with 5 to 9 images between its ends, and has springs of 1 eV/Å² and the improved tangent. FIRE moves it to 0.3 eV/Å or for 25 steps, and then, with its top image climbing and looser limits for the others, to 0.04 eV/Å or for 80 steps. A band that passes a resting place is split there. A top image that hasn't settled is then moved on its own, by BFGS. A hop is given up if its ends relax to other places, if over 0.12 eV/Å is left on its top image, or if an atom jumps over 2.2 Å between images. In a larger cell BFGS relaxes each form and saddle to 0.01 eV/Å or for 110 steps, with a saddle kept from moving along its band. Any band still running 120 minutes into the search is stopped, and so is any relaxation at 180 minutes.", "Fixed settings of DFT's correction of a hop: it takes up to 10 quasi-Newton steps, which start from the potential's force constants and move no atom over 0.2 Å. They end once the next is predicted to change the energy by under 0.02 eV, or 0.06 after the last that is allowed, and that change is added. A saddle whose first forces reach 0.15 eV/Å (rms) is also tested by a step off it."], "caution": "Some of these results are doubtful; see the notes after them.", "structure": {"cell": {"a": 5.656, "c": 15.581}, "sites": [["Zr", "18e", 0.3419, 0, 0.25], ["O", "6b", 0, 0, 0]], "relaxed_in": "r²SCAN", "starting_structure": "a measured one from the Crystallography Open Database"}, "values": {"barrier_in_all_three_directions_eV": 2.13, "hops_calculated_in_DFT": [{"between": "two like interstitial sites", "length_Å": 4.29, "direction": "along ⟨−2 2 1⟩", "saddle_above_the_lowest_form_eV": 2.13}, {"between": "two like interstitial sites", "length_Å": 3.26, "saddle_above_the_lowest_form_eV": 2.13}, {"between": "two like interstitial sites", "length_Å": 4.17, "direction": "along ⟨2 −2 1⟩", "saddle_above_the_lowest_form_eV": 2.13}], "neighbours_of_the_moving_atom": {"at_the_limiting_saddle": "3 Zr at 2.01 to 2.05 Å and 2 O at 2.54 Å", "nearest_other_atom_there": "Zr at 2.84 Å", "nearest_Zr_there_had_they_not_moved": "1.82 to 1.90 Å"}, "size_correction_in_the_barrier_eV": -0.01, "by_the_learned_potential_alone": {"barrier_in_all_three_directions_eV": 1.93, "energies_along_the_limiting_hop_without_size_correction_eV": [0.0, 0.86, 1.93, 1.41, 0.93, 0.87, 0.95, 1.48, 1.95, 0.88, 0.01], "limiting_hop_bows_by_Å": 1.0}}, "ground_state": {"method": "r²SCAN", "program": "dft", "energy_above_hull_meV_per_atom": 0, "magnetic_order": "none"}, "notes_on_the_results": {"notes": ["As the potential relaxes it, without DFT, the interstitial is at (0.00, 0.00, 0.33), with 6 Zr at 2.26 to 2.33 Å and 1 O at 2.76 Å.", "In the potential, and before any correction for the cell's size, the limiting hop has a resting place on the way, 1.09 eV below the saddle.", "On the potential's interstitial and saddle, r²SCAN found forces of 0.10 eV/Å (rms). Relaxing them in r²SCAN moved atoms by up to 0.05 Å. That took 1 step for the interstitial and 1 step for the saddle.", "The easiest path, which crosses the crystal in the ab plane, takes 1.75 eV, by a calculation that rests partly on structures which only the potential relaxed.", "In the supercell the potential has 1.94 eV for the saddle that limits its own easiest path, and on the same structures, with no atom moved, a second potential, PET-OMat, has 1.85 eV.", "The search follows a limited number of forms and hops, and can miss a lower path. Of 9 candidate hops, 8 were followed to a saddle."]}, "run_times": {"this_property": ["The learned potential PET-MAD, relaxations and nudged elastic bands for an interstitial's hops (65 atoms, at least 8 paths, minima and saddles relaxed again with 257 atoms): 15 min on 16 vCPUs (AMD EPYC).", "The learned potential PET-MAD, finite-difference Hessian to precondition DFT's steps, 4 runs (65 atoms): 55 to 60 s each on 4 vCPUs (AMD EPYC), summing to 3.8 min.", "r²SCAN single point, 8 runs (65 atoms, 4×4×4 k-mesh): 3.0 to 12 min each on 16 vCPUs, summing to 44 min.", "Together these used 16 vCPU-hours."]}}